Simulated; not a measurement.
{"formula": "LiTi3Cl8", "space_group": "Cm", "property": "effective masses", "method": {"name": "r²SCAN+U+rVV10 without spin–orbit coupling or phonons, as the bare bands' conductivity masses, averaged over each edge's carriers at 300 K", "program": "The DFT code and BoltzTraP2 26.3.1"}, "notes": ["The layers lie in the ab plane.", "A carrier's mass is the harmonic mean over directions.", "The distance to the next band is the least at one k-point, among the states within 0.1 eV of the edge.", "The moments are held in their order, which a real crystal may have lost at 300 K. Another order, even of nearly the same energy, can halve or double a heavy mass.", "Values are capped at 50 mₑ. A heavier mass is only rough, and the interpolation's noise can make it far too light.", "These masses can depend strongly on the U, and with the same U two codes differed by a quarter in one of our tests. Real carriers in such a crystal may hop as small polarons, which are left out.", "The remaining notes are on the crystal's structure and ground state.", "In our tests on five chlorides and bromides, the gap in r²SCAN with a U was up to 1.5 eV too narrow.", "r²SCAN+U+rVV10 can choose the wrong magnetic order, or give one to a crystal that really has none."], "caution": "Some of these results are doubtful; see the notes after them.", "structure": {"cell": {"a": 12.676, "b": 7.135, "c": 7.208, "beta": 125.58}, "sites": [["Li", "2a", 0, 0, 0], ["Ti", "2a", 0.5081, 0, 0.0036], ["Ti", "4b", 0.2572, 0.2392, 0.0063], ["Cl", "2a", 0.2574, 0, 0.2512], ["Cl", "2a", 0.2561, 0, 0.753], ["Cl", "2a", 0.7582, 0, 0.2476], ["Cl", "2a", 0.7549, 0, 0.7714], ["Cl", "4b", 0.0168, 0.2441, 0.7719], ["Cl", "4b", 0.4971, 0.25, 0.2383]], "relaxed_in": "r²SCAN+U+rVV10 (U = 1.4 eV on Ti)", "starting_structure": "a guess, made by putting other elements into another crystal's structure, and relaxing or resizing it with learned potentials"}, "values": {"electron_mass_mₑ": 2.2, "electron_masses_by_direction_mₑ": {"along b": 0.75, "along a": "over 50", "normal to the ab plane": "over 50"}, "electron_mass_within_layers_mₑ": 1.5, "electron_density_of_states_mass_mₑ": 7.1, "effective_density_of_conduction_states_at_300_K_per_cm3": 4.8e+20, "distance_to_the_next_conduction_band_of_its_spin_eV": 0.87, "hole_mass_mₑ": 5.6, "hole_masses_by_direction_mₑ": {"along a": 2.8, "along b": 5.6, "normal to the ab plane": "over 50"}, "hole_mass_within_layers_mₑ": 3.7, "hole_density_of_states_mass_mₑ": 10, "effective_density_of_valence_states_at_300_K_per_cm3": 8.2e+20, "distance_to_the_next_valence_band_of_its_spin_eV": 0.02}, "ground_state": {"method": "r²SCAN+U+rVV10", "program": "dft", "energy_above_hull_meV_per_atom": 5, "magnetic_order": "antiferromagnetic", "kind_of_order_is_decided_in_this_method": false}, "notes_on_the_results": {"notes": ["Electrons: 0.75 mₑ along b, 150 along a and 7000 normal to the ab plane, with a harmonic mean of 2.24. Within the layers the mass runs from 0.75 mₑ along b to 150 along a, with a harmonic mean of 1.49, or 1.48 with the heavier counted as 50. Their density-of-states mass, with all bands and valleys, is 7.11 mₑ. At the edge's own wavevector, the next band of its spin lies 1.06 eV higher. Among the states within 0.1 eV of the edge, that vertical distance falls to about 0.87 eV.", "Holes: 2.81 mₑ along a, 5.59 along b and 8400 normal to the ab plane, with a harmonic mean of 5.61. Within the layers the mass runs from 2.81 mₑ along a to 5.59 along b, with a harmonic mean of 3.74. Their density-of-states mass, with all bands and valleys, is 10.2 mₑ. At the edge's own wavevector, the next band of its spin lies 0.24 eV lower. Among the states within 0.1 eV of the edge, that vertical distance falls to about 0.02 eV.", "The gap of these bands, 0.22 eV, is well under HSE06's, 0.78, but HSE06 can overstate the gaps of such compounds, so either may be the nearer.", "The real crystal may be a metal, without these band edges.", "The magnetic cell is twice as large as the crystal's primitive cell. That folds the bands, so the next band can be the same one, brought from another wavevector.", "The remaining notes are on the crystal's structure and ground state.", "The crystal's relaxation moved far from the starting structure.", "The magnetic order is undecided, since the lowest states are too close to rank with confidence."], "on_the_method": {"known_error": "We have no test on magnets or on bands as narrow as its holes', whose masses depend strongly on the functional and the U, and whose real carriers often hop as small polarons."}}, "run_times": {"this_property": ["r²SCAN+U+rVV10 single point with band energies, 6 runs (24 atoms, 108 k-points, spin-polarised): from 82 s (bands at 1 k-point) to 2.6 min (bands at 320 k-points) on 16 vCPUs, summing to 12 min.", "BoltzTraP2, band interpolation and Boltzmann transport (24 atoms, 8 bands, 502 irreducible k-points): 4 s on 4 vCPUs (AMD EPYC).", "Together these used 3.1 vCPU-hours."]}}